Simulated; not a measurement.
{"formula": "Li4CuPu3Se8", "space_group": "C2/m", "property": "magnetic ground state among collinear orders", "method": {"name": "r²SCAN", "program": "dft", "known_error": "On compounds of Ce, Yb and the actinides in our tests, it told rightly whether a magnet has a net moment or is an antiferromagnet in 29 of 41, and gave moments to 30 of 43 that have no magnetic order."}, "notes": ["The moments are spins alone, and a site's is that within a sphere whose radius is about 0.4 of its atom's shortest bond.", "A label such as Pu1 counts that element's sites, in the structure's order.", "The values with spin–orbit coupling rest on a further run, with no atom moved and the spins started along c. All the others leave it out. A small change in an actinide's spin doesn't show that the coupling matters little.", "A partly filled 5f shell has several states in r²SCAN, and a calculation can end in one that is up to 0.1 eV per atom above the lowest, with another gap and another ranking of the magnetic orders.", "The moments on plutonium are the spins alone, without the orbital moment, which opposes the spin and is usually as large or larger. The real moments on plutonium, and their order, may be quite different, or they may vanish. With five 5f electrons plutonium's real moment is about 1 μB at most, and with six it is zero, so a larger spin here doesn't mean a larger real moment.", "r²SCAN puts the filled 5f levels of plutonium too high and the empty ones too low, which can close a gap.", "r²SCAN can give a metal moments that are too large, or that the real one lacks, and can choose the wrong order."], "caution": "Some of these results are doubtful; see the notes after them.", "structure": {"cell": {"a": 13.812, "b": 8.019, "c": 7.918, "beta": 123}, "sites": [["Li", "2a", 0, 0, 0], ["Li", "2b", 0, 0.5, 0], ["Li", "4f", 0.25, 0.25, 0.5], ["Cu", "2c", 0, 0, 0.5], ["Pu", "2d", 0, 0.5, 0.5], ["Pu", "4e", 0.25, 0.25, 0], ["Se", "4i", 0.249, 0, 0.2589], ["Se", "4i", 0.273, 0, 0.769], ["Se", "8j", 0.0027, 0.222, 0.733]], "relaxed_in": "r²SCAN", "starting_structure": "a calculated one from the Alexandria database"}, "values": {"magnetic_order": "antiferromagnetic", "kind_of_order_is_decided_in_this_method": true, "net_moment_μB_per_formula_unit": 0.0, "site_moments_μB": {"Cu": [0.34, -0.34], "Pu1": [4.68, -4.68], "Pu2": [4.56, -4.56], "Se1": [0.09, -0.09], "Se2": [0.08, -0.08], "Se3": [0.13, -0.13]}, "with_spin_orbit": {"sizes_of_spin_moments_μB": {"Cu": 0.31, "Pu": {"from": 4.34, "to": 4.51}}}, "without_it_on_the_same_k_points": {"sizes_of_spin_moments_μB": {"Cu": 0.34, "Pu": {"from": 4.56, "to": 4.68}}}, "list_of_orders": [{"order": "the ground state's order (spins opposed in all of the Cu–Pu1 pairs at 4.01 Å, none of the Pu2–Pu2 pairs at 4.01 Å, all of the Cu–Pu2 pairs at 4.09 Å, none at 6.82 Å and none of the Cu–Pu1 pairs at 6.91 Å)", "energy_meV_per_magnetic_atom": -4.2}, {"order": "parallel spins on Pu1 and Pu2 with Cu opposed", "energy_meV_per_magnetic_atom": 0}, {"order": "spins opposed in all of the Cu–Pu1 pairs at 4.01 Å, none of the Pu2–Pu2 pairs at 4.01 Å, half of the Cu–Pu2 pairs at 4.09 Å, half at 6.82 Å and all of the Cu–Pu1 pairs at 6.91 Å", "energy_meV_per_magnetic_atom": 26}]}, "ground_state": {"method": "r²SCAN", "program": "dft", "energy_above_hull_meV_per_atom": 49}, "notes_on_the_results": {"notes": ["By their coarse meshes of k-points, the list's energies can be several meV off.", "Spins are parallel out to 4.09 Å, and opposed in all of the Pu1–Pu2 pairs at 6.82 Å and in all of the Pu2–Pu2 pairs at 6.91 Å.", "This is the lowest state found from 12 collinear starts. The list's distances and energies, per Pu, are from rougher runs with fewer k-points, on the structure relaxed from parallel spins. With the full k-points, and relaxed only where that promised a gain, this state lies 7.6 meV per Pu below the state that parallel spins led to. Relaxing this order promised next to no gain, so its structure is the one to which the parallel start relaxed. The list leaves out further states, from +27 up."]}}